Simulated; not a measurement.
{"series": "Ions by the loss of X from Hf(vinyl)X3, in the gas", "what_changes": "the ligand X", "about": "These values are gathered from the members' own records, and the series may have further members that aren't given here. A pair of members is compared in the methods that have both. The methods disagree on it if two put it in opposite orders, each by more than any stated margin, and it's otherwise too close to tell if one is within that margin. Signs are counted likewise. A percentage is null where the mean size is within the margin. Agreement between methods doesn't show that they're right.", "quantities": [{"quantity": "the threshold at 0 K of dissociative attachment, with the electron on what is lost, in eV", "methods_and_checks": ["A threshold is the least energy that an electron has to bring for the parts at rest, with no barrier or resonance calculated, and a negative one means that the step gives out energy. Single points in PySCF, in a triple-zeta basis with diffuse functions (quadruple zeta for CCSD(T)), on ωB97X-D3(BJ) structures, with a shared spin–orbit shift and, unless the value is vertical, zero-point energy. A member may never have been made. Each ion has the lowest form that any start reached. Other isomers weren't searched for, and may lie lower. Thresholds of attachment aren't checked against measurements."], "members": [{"member": "e⁻ + Hf(vinyl)Cl3 → Hf(vinyl)Cl2 + Cl⁻ (X = Cl)", "note": "Hf(vinyl)Cl2 has 1 further Hf–C contact at a bonding distance (2.52 Å) and 1 further Hf–H contact at a bonding distance (2.27 Å).", "ωB97M-V": 1.66, "PBE0-D3(BJ)": 1.68, "r²SCAN-D4": 1.67, "B2GP-PLYP-D3(BJ)": 1.8, "CCSD(T)": 1.71}, {"member": "e⁻ + Hf(vinyl)(NMe2)3 → Hf(vinyl)(NMe2)2 + NMe2⁻ (X = NMe2, dimethylamido)", "note": "Hf(vinyl)(NMe2)2 has 1 further Hf–C contact at a bonding distance (2.63 Å).", "ωB97M-V": 3.74, "PBE0-D3(BJ)": 3.62, "r²SCAN-D4": 3.49, "B2GP-PLYP-D3(BJ)": 3.81}, {"member": "e⁻ + Hf(vinyl)(OMe)3 → Hf(vinyl)(OMe)2 + OCH3⁻ (X = OMe, methoxo)", "note": "Hf(vinyl)(OMe)2 has 1 further Hf–C contact at a bonding distance (2.62 Å).", "ωB97M-V": 3.8, "PBE0-D3(BJ)": 3.68, "r²SCAN-D4": 3.64, "B2GP-PLYP-D3(BJ)": 3.87}], "agreement": {"margin": 0.05, "all methods": {"on_each_member's_sign": {"agree": 3, "disagree": 0}, "on_each_pair's_order": {"agree": 3, "disagree": 0}}, "PBE0-D3(BJ) against ωB97M-V": {"on_each_member's_sign": {"agree": 3, "disagree": 0}, "on_each_pair's_order": {"agree": 3, "disagree": 0}, "mean_difference": -0.0733, "mean_absolute_difference_as_percent_of_the_mean_size": 2.8, "mean_absolute_difference_in_changes_between_members_as_percent_of_their_mean_size": 6.5}, "r²SCAN-D4 against ωB97M-V": {"on_each_member's_sign": {"agree": 3, "disagree": 0}, "on_each_pair's_order": {"agree": 3, "disagree": 0}, "mean_difference": -0.133, "mean_absolute_difference_as_percent_of_the_mean_size": 4.6, "mean_absolute_difference_in_changes_between_members_as_percent_of_their_mean_size": 12.1}, "B2GP-PLYP-D3(BJ) against ωB97M-V": {"on_each_member's_sign": {"agree": 3, "disagree": 0}, "on_each_pair's_order": {"agree": 3, "disagree": 0}, "mean_difference": 0.0933, "mean_absolute_difference_as_percent_of_the_mean_size": 3.0, "mean_absolute_difference_in_changes_between_members_as_percent_of_their_mean_size": 3.3}}}, {"quantity": "the threshold at 0 K of dissociative ionisation, in eV", "methods_and_checks": ["A threshold is the least energy that an electron has to bring for the parts at rest, with no barrier or resonance calculated, and a negative one means that the step gives out energy. Single points in PySCF, in a triple-zeta basis with diffuse functions (quadruple zeta for CCSD(T)), on ωB97X-D3(BJ) structures, with a shared spin–orbit shift and, unless the value is vertical, zero-point energy. A member may never have been made. Each ion has the lowest form that any start reached. Other isomers weren't searched for, and may lie lower. The check that follows covers only the members that are marked as within it. On 16 measured thresholds of dissociative ionisation (of halomethanes, three hydrides and three carbonyls), ωB97M-V is off by a mean of 0.25 eV (2.1%), which passes the limit of 3% that was set beforehand, as do its trends."], "members": [{"member": "e⁻ + Hf(vinyl)Cl3 → Hf(vinyl)Cl2⁺ + Cl + 2 e⁻ (X = Cl)", "ωB97M-V": 12.16, "PBE0-D3(BJ)": 12.12, "r²SCAN-D4": 12.18, "B2GP-PLYP-D3(BJ)": 12.2, "CCSD(T)": 12.19}, {"member": "e⁻ + Hf(vinyl)(NMe2)3 → Hf(vinyl)(NMe2)2⁺ + NMe2 + 2 e⁻ (X = NMe2, dimethylamido)", "ωB97M-V": 9.6, "PBE0-D3(BJ)": 9.43, "r²SCAN-D4": 9.35, "B2GP-PLYP-D3(BJ)": 9.62}, {"member": "e⁻ + Hf(vinyl)(OMe)3 → Hf(vinyl)(OMe)2⁺ + OCH3 + 2 e⁻ (X = OMe, methoxo)", "ωB97M-V": 10.97, "PBE0-D3(BJ)": 10.8, "r²SCAN-D4": 10.78, "B2GP-PLYP-D3(BJ)": 11.05}], "agreement": {"margin": 0.05, "all methods": {"on_each_member's_sign": {"agree": 3, "disagree": 0}, "on_each_pair's_order": {"agree": 3, "disagree": 0}}, "PBE0-D3(BJ) against ωB97M-V": {"on_each_member's_sign": {"agree": 3, "disagree": 0}, "on_each_pair's_order": {"agree": 3, "disagree": 0}, "mean_difference": -0.127, "mean_absolute_difference_as_percent_of_the_mean_size": 1.2, "mean_absolute_difference_in_changes_between_members_as_percent_of_their_mean_size": 5.1}, "r²SCAN-D4 against ωB97M-V": {"on_each_member's_sign": {"agree": 3, "disagree": 0}, "on_each_pair's_order": {"agree": 3, "disagree": 0}, "mean_difference": -0.14, "mean_absolute_difference_as_percent_of_the_mean_size": 1.4, "mean_absolute_difference_in_changes_between_members_as_percent_of_their_mean_size": 10.5}, "B2GP-PLYP-D3(BJ) against ωB97M-V": {"on_each_member's_sign": {"agree": 3, "disagree": 0}, "on_each_pair's_order": {"agree": 3, "disagree": 0}, "mean_difference": 0.0467, "mean_absolute_difference_as_percent_of_the_mean_size": 0.4, "mean_absolute_difference_in_changes_between_members_as_percent_of_their_mean_size": 2.3}}}, {"quantity": "the threshold at 0 K of dissociative attachment, with the electron on what remains, in eV", "methods_and_checks": ["A threshold is the least energy that an electron has to bring for the parts at rest, with no barrier or resonance calculated, and a negative one means that the step gives out energy. Single points in PySCF, in a triple-zeta basis with diffuse functions (quadruple zeta for CCSD(T)), on ωB97X-D3(BJ) structures, with a shared spin–orbit shift and, unless the value is vertical, zero-point energy. A member may never have been made. Each ion has the lowest form that any start reached. Other isomers weren't searched for, and may lie lower. Thresholds of attachment aren't checked against measurements."], "members": [{"member": "e⁻ + Hf(vinyl)Cl3 → Hf(vinyl)Cl2⁻ + Cl (X = Cl)", "ωB97M-V": 4.0, "PBE0-D3(BJ)": 3.92, "r²SCAN-D4": 3.98, "B2GP-PLYP-D3(BJ)": 3.96, "CCSD(T)": 3.84}, {"member": "e⁻ + Hf(vinyl)(NMe2)3 → Hf(vinyl)(NMe2)2⁻ + NMe2 (X = NMe2, dimethylamido)", "ωB97M-V": 4.12, "PBE0-D3(BJ)": 3.94, "r²SCAN-D4": 3.82, "B2GP-PLYP-D3(BJ)": 4.1}, {"member": "e⁻ + Hf(vinyl)(OMe)3 → Hf(vinyl)(OMe)2⁻ + OCH3 (X = OMe, methoxo)", "ωB97M-V": 5.0, "PBE0-D3(BJ)": 4.86, "r²SCAN-D4": 4.9, "B2GP-PLYP-D3(BJ)": 5.05}], "agreement": {"margin": 0.05, "all methods": {"on_each_member's_sign": {"agree": 3, "disagree": 0}, "on_each_pair's_order": {"agree": 2, "disagree": 1}}, "PBE0-D3(BJ) against ωB97M-V": {"on_each_member's_sign": {"agree": 3, "disagree": 0}, "on_each_pair's_order": {"agree": 2, "disagree": 0, "too_close_to_tell": 1}, "mean_difference": -0.133, "mean_absolute_difference_as_percent_of_the_mean_size": 3.0, "mean_absolute_difference_in_changes_between_members_as_percent_of_their_mean_size": 10.0}, "r²SCAN-D4 against ωB97M-V": {"on_each_member's_sign": {"agree": 3, "disagree": 0}, "on_each_pair's_order": {"agree": 2, "disagree": 1}, "mean_difference": -0.14, "mean_absolute_difference_as_percent_of_the_mean_size": 3.2, "mean_absolute_difference_in_changes_between_members_as_percent_of_their_mean_size": 28.0}, "B2GP-PLYP-D3(BJ) against ωB97M-V": {"on_each_member's_sign": {"agree": 3, "disagree": 0}, "on_each_pair's_order": {"agree": 3, "disagree": 0}, "mean_difference": -0.00333, "mean_absolute_difference_as_percent_of_the_mean_size": 0.8, "mean_absolute_difference_in_changes_between_members_as_percent_of_their_mean_size": 9.0}}}]}